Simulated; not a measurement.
{"formula": "C10H10N12O2Zn", "space_group": "P2_1/c", "property": "relaxed structure and formation energy", "method": {"name": "r²SCAN+rVV10", "program": "dft", "known_error": "On molecular and organic crystals with hydrogen in our tests, none with a Hubbard U, it put 14 formation energies 0.1 eV per atom below their measured enthalpies, and made volumes 5% too small, on average. Its competing phases and elements may have used any of our builds. Put on one zero, their energies agreed within 0.13 meV per atom in nine of ten, but about one magnetic run in fifty ended in another state."}, "notes": ["The hull is built from a list of measured and predicted phases of these elements, in the same method. Most of those were relaxed by a learned potential and then loosely by DFT, which in a few left the potential's cell as it was.", "The formation energy leaves out zero-point energy, which matters with so much hydrogen.", "The cohesive energy is relative to free atoms, and not to free molecules.", "An organic compound can lie far above the hull and still keep, since its bonds change only over high barriers.", "The groups are judged by their atoms' distances, and leave out bonds to metals.", "A label such as C1 counts that element's sites, in the structure's order.", "The formation energy is relative to hcp Zn, graphite, O₂ molecules, N₂ molecules and H₂ molecules.", "Our list of phases has no other structure of this formula, so none was compared.", "In a crystal of molecules, the gap in r²SCAN+rVV10 was typically 35 to 45% narrower than by G₀W₀ in our tests."], "values": {"formation_energy_eV_per_atom": -0.083, "energy_above_hull_meV_per_atom": 248, "cohesive_energy_eV_per_atom": 4.81, "band_gap_eV": 2.91, "gap_is_direct": true, "least_direct_gap_eV": 2.91, "density_g_per_cm3": 1.93, "volume_Å3_per_atom": 9.71, "magnetic_order": "none", "covalent_groups_of_non_metals_per_formula_unit": {"C5H3N6": 2, "H2O": 2}, "dimensions_of_bonding": 0, "is_polar": false, "nearest_neighbours_Å": {"O–H": 0.98, "C–H": 1.08, "N–N": 1.31, "C–N": 1.33, "Zn–O": 2.08}, "neighbours": {"Zn": "2 O at 2.08 Å and 4 N (2 at 2.14 and 2 at 2.18 Å) [ZnO₂N₄ octahedron, angles 79 to 101°]", "C1": "1 N at 1.34 Å and 2 C at 1.39 and 1.45 Å", "C2, C4 and C5": "1 H at 1.08 to 1.09 Å, 1 N at 1.33 to 1.34 Å and 1 C at 1.39 Å (N–C–C 121 to 122°)", "C3": "2 N at 1.33 and 1.34 Å and 1 C at 1.45 Å", "O": "2 H at 0.98 and 0.99 Å (109° apart) and 1 Zn at 2.08 Å", "N1": "2 C at 1.33 and 1.34 Å (117° apart) and 1 Zn at 2.18 Å", "N2": "1 N at 1.33 Å, 1 C at 1.34 Å (N–N–C 105°) and 1 Zn at 2.14 Å", "N3": "1 N at 1.33 Å and 1 C at 1.33 Å (N–N–C 105°)", "N4": "2 C at 1.33 and 1.34 Å (117° apart)", "N5 and N6": "2 N at 1.31 to 1.33 Å (109° apart)", "H1, H3 and H5": "1 C at 1.08 to 1.09 Å", "H2": "1 O at 0.99 Å, facing 1 N at 1.71 Å (O–H···N 175°)", "H4": "1 O at 0.98 Å, facing 1 N at 1.83 Å (O–H···N 161°)"}, "lowest_mixture_of_other_formulas": [{"formula": "C3H6N6", "space_group": "P2_1/c", "share_of_atoms": 0.714, "formation_energy_eV_per_atom": -0.23}, {"formula": "C", "share_of_atoms": 0.129}, {"formula": "ZnCO3", "space_group": "R-3c", "share_of_atoms": 0.071, "formation_energy_eV_per_atom": -1.623, "structure_is_from": "the Materials Project"}, {"formula": "N2", "space_group": "P4_2/mnm", "share_of_atoms": 0.057, "formation_energy_eV_per_atom": -0.047, "structure_is_from": "the Materials Project"}, {"formula": "ZnO", "space_group": "P6_3mc", "share_of_atoms": 0.029, "formation_energy_eV_per_atom": -1.665, "structure_is_from": "the Materials Project"}], "energy_above_that_mixture_meV_per_atom": 248}, "structure": {"cell": {"a": 6.092, "b": 11.284, "c": 10.422, "beta": 108.44}, "sites": [["Zn", "2a", 0, 0, 0], ["C", "4e", 0.0411, 0.2451, 0.5698], ["C", "4e", 0.1094, 0.1266, 0.5858], ["C", "4e", 0.1255, 0.7048, 0.3725], ["C", "4e", 0.2809, 0.2237, 0.9433], ["C", "4e", 0.3472, 0.1577, 0.4595], ["O", "4e", 0.2495, 0.5241, 0.6882], ["N", "4e", 0.1292, 0.18, -0.0011], ["N", "4e", 0.1956, 0.5923, 0.3938], ["N", "4e", 0.2256, 0.7415, 0.7914], ["N", "4e", 0.2621, 0.083, 0.5313], ["N", "4e", 0.3411, 0.577, 0.3228], ["N", "4e", 0.359, 0.6765, 0.2617], ["H", "4e", 0.037, 0.0667, 0.6433], ["H", "4e", 0.2489, 0.6033, 0.7299], ["H", "4e", 0.352, 0.1629, 0.8861], ["H", "4e", 0.4075, 0.5058, 0.6894], ["H", "4e", 0.4709, 0.1229, 0.414]], "relaxed_in": "r²SCAN+rVV10", "before_relaxation": {"source": "a measured one from the Crystallography Open Database", "space_group": "P2_1/c", "cell": {"a": 6.091, "b": 11.456, "c": 10.78, "beta": 107.33}, "sites": [["Zn", "2a", 0, 0, 0], ["C", "4e", 0.0495, 0.2477, 0.57], ["C", "4e", 0.1125, 0.1317, 0.5807], ["C", "4e", 0.1144, 0.7018, 0.3694], ["C", "4e", 0.2858, 0.2215, 0.945], ["C", "4e", 0.3469, 0.1623, 0.4573], ["O", "4e", 0.2568, 0.5365, 0.6745], ["N", "4e", 0.1365, 0.1774, 0.0016], ["N", "4e", 0.1777, 0.5906, 0.3884], ["N", "4e", 0.2144, 0.7454, 0.7915], ["N", "4e", 0.2616, 0.088, 0.5251], ["N", "4e", 0.3237, 0.5743, 0.3186], ["N", "4e", 0.3448, 0.6724, 0.2606], ["H", "4e", 0.0481, 0.0822, 0.6288], ["H", "4e", 0.254, 0.5986, 0.715], ["H", "4e", 0.35, 0.1727, 0.8962], ["H", "4e", 0.391, 0.5164, 0.683], ["H", "4e", 0.4516, 0.1351, 0.4165]]}}, "measured": ["Measured at an unlisted temperature: a = 6.091 Å, b = 11.456 Å, c = 10.780 Å and β = 107.33° (Acta Crystallographica C, 2006; COD 2015679). The relaxed volume is 5.3% smaller. In the measured cell, the relaxed fractional coordinates put every atom within 0.26 Å of its measured place."], "notes_on_the_results": {"notes": ["DFT reaches this structure both by itself and after a learned potential has taken the relaxation's first steps. No distortion of lower symmetry was looked for, except any that an order of spins or orbitals brings, so the crystal may be unstable against one.", "Its volume ends 5% smaller than in the measured structure from which it began. The calculation leaves out thermal and zero-point expansion.", "The strongest bonds, judged by their lengths, form separate ZnC₁₀O₂N₁₂H₁₀ groups, and the shortest contact between those is N–H at 1.71 Å. Between atoms other than H it is O–N at 2.70 Å.", "No moments survive from a start with parallel spins.", "The band gap is direct, at Γ. The valence bands are as high at a point near k = (0.12, 0, −0.31), to within 0.01 eV. Here k is in the reciprocal axes of the conventional cell."]}, "run_times": {"relaxation_and_ground_state": ["The learned potential PET-MAD, first guess at the structure, which DFT may not use (70 atoms): 48 s on 4 vCPUs (AMD EPYC).", "r²SCAN+rVV10 single point, 2 runs (70 atoms, spin-polarised): 26 s (20 k-points) and 28 s (12 k-points) on 16 vCPUs (Intel Xeon).", "r²SCAN+rVV10 relaxation, 5 runs (70 atoms): from 21 s (20 k-points, 2 steps) to 66 s (12 k-points, 17 steps) on 16 vCPUs (Intel Xeon), summing to 3.0 min.", "r²SCAN+rVV10 single point with band energies, 2 runs (70 atoms, 20 k-points): 15 s (bands at 57 k-points) and 20 s (bands at 15 k-points) on 16 vCPUs.", "Together these used 74 vCPU-minutes."]}}